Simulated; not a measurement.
{"material": "amorphous As₃₁Ge₅Se₆₄", "family": "selector and phase-change alloys", "design": {"base": "Se", "second": "As", "second_percent": 31, "third": "Ge", "third_percent": 5, "fourth": null, "fourth_percent": 0}, "nominal_atomic_percent": {"As": 31.0, "Ge": 5.0, "Se": 64.0}, "method": "One cell of this glass, which learned potentials quenched from the melt and DFT then relaxed. One cell's values scatter about the glass's. The melts were cooled under a load, which was chosen to bring six trial glasses near their measured densities. So fast a quench leaves more disorder than a real glass has, and the composition may really crystallise or unmix. VASP then calculated the cells in r²SCAN+rVV10 at one k-point, without spin. A cell counts as relaxed if no force is over 0.15 eV/Å. A learned potential proposes how the ions follow a strain or a field, and directions in which it slides are pinned. That can leave one cell's modulus a fifth too high. The moduli are Voigt's averages, an upper bound. Neighbours are counted within 0.4 Å of the sum of their covalent radii but not across four-membered rings, and their means are over the atoms. The mean bond length averages each kind of bond's median. The formation energy is from the elements' crystals and molecules, whose runs had their own cutoff and k-meshes, with no correction. The electrons' responses are plain r²SCAN's. The spectrum is of independent electrons on a finer mesh, with the empty bands raised by HSE06's shift. Tauc's line is fitted where α is 100,000 to 400,000 per cm. The index is at 1550 nm, from that spectrum alone. The index leaves out the defects' absorption, below the Tauc gap or under 0.25 eV in r²SCAN. A nearly gapless cell's index can be a fifth from the others'.", "check_against_measurements": {"summary": "Against measurements on chalcogenide films and glasses, this method's mean error, and its root-mean-square error in a change, were: density 3% low and 4% (32 cases, and 1 with no value); Young's modulus 14% low and 20% (32 cases); index 7% high and 11% (18 cases); dielectric constant κ 4% high and 24% (8 cases, and 2 with no value); Tauc gap 22% low and 29% (27 cases). Over amorphous materials of all sorts, they were 1% high and 2% for 50 bond lengths, and 1% high and 13% for 53 coordination numbers. Between like materials the Tauc gap did no better than predicting no change. There were too few cases to judge dielectric constant κ. No formation energy or thermal conductivity was compared.", "properties": {"density": {"bar": "met", "least_change_taken_as_resolved": "10%"}, "Young's modulus": {"bar": "missed, with an error in a change of 20%, against a bar of 13% and 44% for predicting no change", "least_change_taken_as_resolved": "22%"}, "refractive index": {"bar": "missed, with an error in a change of 11%, against a bar of 3.5% and 22% for predicting no change", "least_change_taken_as_resolved": "13%"}, "mean bond length": {"bar": "missed, with an error in a change of 2.7% among films, against a bar of 2% and 22% for predicting no change", "least_change_taken_as_resolved": "4%"}, "mean coordination number": {"bar": "missed, with an error in a change of 13% (15% among films), against a bar of 10% and 69% for predicting no change", "least_change_taken_as_resolved": "17%"}}, "failed": {"Tauc gap, between like materials": "an error in a change of 29%, against a bar of 9% and 24% for predicting no change"}}, "atoms_in_the_cell": {"As": 30, "Ge": 5, "Se": 62}, "density_g_per_cm3": 4.224, "youngs_modulus_gpa": 11.415, "mean_coordination": 2.412, "mean_bond_length_angstrom": 2.414, "formation_energy_ev_per_atom": -0.057, "static_dielectric_constant": 12.605, "refractive_index": 2.728, "tauc_gap_ev": 1.633, "bulk_modulus_gpa": 9.184, "shear_modulus_gpa": 4.415, "electronic_dielectric_constant": 7.101, "hse06_gap_between_levels_at_gamma_ev": 1.798, "failures": [], "structure_from_the_learned_potential": {"cubic_cell_side_angstrom": 14.253, "positions_angstrom": {"As": [[2.868, 5.598, 9.905], [14.139, 12.135, 9.852], [11.08, 8.483, 13.136], [3.829, 0.445, 2.375], [10.114, 0.267, 11.376], [11.467, 2.91, 13.475], [13.801, 10.429, 2.669], [9.456, 3.837, 10.257], [6.017, 8.84, 1.351], [5.538, 4.605, 7.77], [2.321, 3.581, 12.499], [11.428, 6.669, 5.892], [1.495, 6.621, 4.12], [0.75, 1.547, 9.371], [8.261, 11.25, 4.32], [5.525, 11.047, 11.733], [6.098, 7.1, 12.703], [13.95, 7.533, 0.987], [13.634, 13.879, 2.945], [9.155, 8.19, 3.255], [10.582, 4.392, 3.07], [7.846, 4.765, 0.892], [11.969, 10.197, 6.302], [13.238, 13.289, 6.765], [12.825, 3.446, 9.999], [11.609, 8.047, 9.265], [4.487, 3.469, 0.679], [5.462, 12.789, 5.358], [3.637, 1.004, 7.613], [13.958, 2.732, 2.056]], "Ge": [[7.08, 1.79, 2.69], [5.051, 8.175, 9.269], [7.24, 1.715, 6.453], [6.159, 13.661, 8.95], [4.058, 7.253, 5.836]], "Se": [[2.265, 4.277, 1.451], [1.156, 9.489, 1.1], [11.323, 4.689, 11.748], [9.439, 13.35, 13.386], [3.139, 12.359, 2.445], [6.448, 6.239, 9.334], [7.762, 3.685, 7.693], [8.56, 2.113, 11.657], [12.974, 4.803, 6.151], [4.34, 4.413, 11.417], [7.496, 5.068, 12.798], [10.953, 10.254, 8.486], [12.738, 5.211, 3.335], [8.328, 2.349, 0.772], [11.98, 1.314, 2.433], [1.939, 6.371, 6.478], [9.979, 7.863, 11.034], [12.281, 13.423, 9.057], [4.775, 12.191, 7.712], [5.826, 5.712, 5.659], [1.859, 1.443, 11.53], [13.607, 3.75, 14.096], [3.394, 8.079, 3.717], [12.269, 1.068, 12.152], [14.246, 11.126, 6.73], [12.158, 8.776, 2.035], [10.912, 2.571, 8.8], [3.082, 12.664, 4.788], [3.087, 7.901, 10.565], [0.957, 0.674, 1.448], [9.026, 9.251, 5.456], [5.029, 1.416, 9.483], [5.924, 10.668, 4.389], [7.551, 8.721, 13.761], [1.843, 10.894, 12.271], [9.478, 5.679, 4.876], [13.283, 7.589, 12.879], [8.092, 14.074, 7.614], [1.511, 13.58, 8.692], [12.723, 12.21, 1.487], [0.981, 5.236, 11.372], [13.589, 5.143, 8.508], [9.63, 11.407, 12.086], [4.118, 1.15, 0.066], [2.333, 4.388, 3.812], [4.974, 1.88, 5.752], [10.107, 5.639, 1.029], [6.936, 7.319, 2.997], [8.612, 1.849, 4.521], [3.442, 11.292, 10.54], [6.669, 9.681, 10.12], [6.18, 13.872, 2.497], [4.622, 7.07, 0.346], [5.345, 3.412, 2.931], [2.107, 2.865, 7.884], [11.826, 10.659, 12.486], [6.775, 13.033, 11.163], [0.408, 12.75, 12.162], [10.163, 6.615, 7.964], [8.774, 10.435, 2.123], [11.24, 12.4, 5.638], [4.694, 9.099, 7.129]]}}, "structure_relaxed_by_dft": {"cubic_cell_side_angstrom": 14.343, "positions_angstrom": {"As": [[2.91, 5.561, 10.067], [14.227, 12.257, 9.873], [11.163, 8.595, 13.153], [3.789, 0.52, 2.312], [10.131, 0.293, 11.537], [11.507, 2.936, 13.63], [14.046, 10.487, 2.529], [9.425, 3.872, 10.437], [6.098, 8.804, 1.427], [5.582, 4.681, 7.839], [2.223, 3.467, 12.613], [11.656, 6.586, 6.032], [1.561, 6.803, 4.006], [0.697, 1.559, 9.379], [8.293, 11.341, 4.236], [5.363, 11.117, 11.714], [6.158, 7.074, 12.836], [14.139, 7.524, 0.814], [13.904, 13.913, 2.753], [9.313, 8.259, 3.172], [10.741, 4.452, 3.102], [7.985, 4.75, 0.914], [11.919, 10.273, 6.368], [13.185, 13.372, 6.841], [12.799, 3.398, 10.174], [11.62, 8.145, 9.34], [4.673, 3.565, 0.682], [5.509, 12.909, 5.402], [3.651, 1.095, 7.674], [14.134, 2.789, 2.032]], "Ge": [[7.125, 1.826, 2.787], [5.018, 8.193, 9.4], [7.275, 1.787, 6.545], [6.147, 13.807, 9.02], [4.061, 7.317, 5.908]], "Se": [[2.37, 4.282, 1.353], [1.31, 9.415, 1.035], [11.369, 4.715, 11.849], [9.431, 13.364, 13.469], [3.146, 12.498, 2.506], [6.458, 6.297, 9.449], [7.821, 3.774, 7.765], [8.591, 2.143, 11.888], [13.004, 4.573, 6.406], [4.296, 4.334, 11.621], [7.634, 5.094, 12.898], [10.85, 10.291, 8.54], [12.941, 5.112, 3.382], [8.498, 2.335, 0.935], [12.223, 1.314, 2.48], [1.935, 6.31, 6.359], [10.005, 7.879, 11.116], [12.343, 13.565, 9.183], [4.758, 12.358, 7.765], [5.934, 5.882, 5.779], [1.792, 1.369, 11.538], [13.633, 3.852, 14.203], [3.494, 8.28, 3.807], [12.304, 1.073, 12.354], [14.22, 11.232, 6.809], [12.43, 8.759, 1.991], [10.862, 2.584, 8.969], [3.11, 12.845, 4.816], [3.117, 7.85, 10.794], [1.04, 0.723, 1.239], [9.133, 9.341, 5.356], [5.053, 1.502, 9.557], [5.967, 10.754, 4.505], [7.546, 8.782, 13.849], [1.764, 10.794, 12.108], [9.642, 5.878, 4.854], [13.363, 7.7, 12.814], [8.095, 14.21, 7.698], [1.508, 13.716, 8.681], [12.99, 12.236, 1.29], [0.955, 5.179, 11.467], [13.634, 5.093, 8.632], [9.604, 11.488, 12.072], [4.314, 1.264, 0.036], [2.421, 4.579, 3.704], [5.031, 1.998, 5.82], [10.242, 5.642, 1.03], [7.119, 7.27, 2.993], [8.651, 1.925, 4.617], [3.354, 11.28, 10.396], [6.64, 9.686, 10.26], [6.184, 14.019, 2.599], [4.723, 7.012, 0.419], [5.431, 3.5, 2.977], [2.09, 2.924, 7.951], [11.83, 10.757, 12.396], [6.678, 13.085, 11.226], [0.482, 12.753, 12.196], [10.272, 6.627, 8.014], [8.754, 10.49, 2.05], [11.151, 12.47, 5.792], [4.458, 9.146, 7.316]]}}, "run_times": ["melt and quench on a learned NEP in LAMMPS, and an anneal on PET-MAD-S 1.6, 6 runs (97 to 103 atoms): 1,521 to 1,635 s each on 4 vCPUs (AMD EPYC).", "r²SCAN+rVV10 relaxation in VASP, 6 runs (97 to 103 atoms): 594 to 3,934 s each on 16 vCPUs (AMD EPYC).", "r²SCAN response to a field in VASP, 4 runs (97 to 103 atoms): 2,036 to 3,321 s each on 16 vCPUs (AMD EPYC).", "r²SCAN+rVV10 force constants in VASP, 4 runs (97 to 103 atoms): 518 to 1,012 s each on 16 vCPUs (AMD EPYC).", "r²SCAN+rVV10 elastic constants in VASP, 6 runs (97 to 103 atoms): 723 to 3,141 s each on 16 vCPUs (AMD EPYC, Intel Xeon).", "HSE06 levels in VASP, 4 runs (97 to 103 atoms): 224 to 320 s each on 16 vCPUs (AMD EPYC).", "r²SCAN optical spectrum in VASP, 4 runs (97 to 103 atoms): 616 to 1,071 s each on 16 vCPUs (AMD EPYC)."]}